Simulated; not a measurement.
{"formula": "Y6CO2N3", "space_group": "C2/m", "property": "plasma frequency and Fermi velocity", "method": {"name": "r²SCAN", "program": "The DFT code and BoltzTraP2 26.3.1", "known_error": "In our tests on 28 metals, its plasma frequencies missed the measured ones by 13% in the median and were mostly too high, most of all in the magnets Fe and FeSn, at 1.7 and 2.6 times the measured."}, "notes": ["BoltzTraP2 interpolated the bands from 366 irreducible k-points. The sums over the Fermi surface are at 300 K, without spin–orbit coupling. The plasma frequency is Drude's, unscreened. All electrons are taken to have one mean free path λ, which isn't calculated. Correlations that make electrons heavier are left out."], "structure": {"cell": {"a": 5.995, "b": 10.382, "c": 6.004, "beta": 109.45}, "sites": [["Y", "4i", 0.2445, 0, 0.746], ["Y", "8j", 0.2497, 0.1645, 0.256], ["C", "2a", 0, 0, 0], ["O", "4g", 0, 0.3338, 0], ["N", "2d", 0, 0.5, 0.5], ["N", "4h", 0, 0.1663, 0.5]], "relaxed_in": "r²SCAN", "starting_structure": "a calculated one from the Alexandria database"}, "values": {"plasma_frequency_eV": 3.66, "rms_fermi_velocity_1e5_m_per_s": 7.45, "resistivity_times_mean_free_path_1e-16_ohm_m2": 27.7, "lowest_plasma_frequency_eV": 3.51, "highest_plasma_frequency_eV": 3.93, "resistivity_times_mean_free_path_along_best_axis_1e-16_ohm_m2": 24.2, "resistivity_times_mean_free_path_along_worst_axis_1e-16_ohm_m2": 29.9}, "ground_state": {"method": "r²SCAN", "program": "dft", "energy_above_hull_meV_per_atom": 0, "magnetic_order": "none"}, "notes_on_the_results": {"notes": ["The plasma frequency is 3.93 eV at 13° from [101], 3.52 at 12° from [10−1] and 3.51 along b, with a root mean square of 3.66. On their own k-mesh, these sums have 0.14 states per eV and atom at the Fermi level.", "The resistivity times λ is 24.2 × 10⁻¹⁶ Ω m² at 20° from the normal to the bc plane, 29.7 at 20° from c and 29.9 along b, with a harmonic mean of 27.7."]}, "run_times": {"this_property": ["r²SCAN single point with band energies, 3 runs (12 atoms, 256 k-points): from 9 s (bands at 150 k-points) to 17 s (bands at 320 k-points) on 16 vCPUs (AMD EPYC), summing to 41 s.", "BoltzTraP2, band interpolation and Boltzmann transport, 2 runs (12 atoms, 3 bands): 6 s (150 irreducible k-points) and 8 s (366 irreducible k-points) on 4 vCPUs (AMD EPYC).", "Together these used 12 vCPU-minutes."]}}